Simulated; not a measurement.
{"formula": "Y4Te3S4", "space_group": "C2/m", "property": "relaxed structure and formation energy", "method": {"name": "r²SCAN+rVV10", "program": "dft", "known_error": "On compounds with a large volume per atom in our tests, it missed measured formation enthalpies by 0.06 eV per atom and volumes by 1.7% on average. Its competing phases and elements may have used any of our builds. Put on one zero, their energies agreed within 0.13 meV per atom in nine of ten, but about one magnetic run in fifty ended in another state."}, "notes": ["The values with spin–orbit coupling rest on a further run, with no atom moved. All the others leave it out.", "The hull is built from a list of measured and predicted phases of these elements, in the same method. Most of those were relaxed by a learned potential and then loosely by DFT, which in a few left the potential's cell as it was.", "In our tests the cohesive energies of 22 transition metals missed by 0.4 eV per atom on average, and a compound carries its elements' errors in proportion.", "A label such as Te1 counts that element's sites, in the structure's order.", "The formation energy is relative to hcp Y (ferromagnetic in r²SCAN+rVV10, unlike the real metal; the moments lower that metal by about 40 meV per Y atom), trigonal Te and orthorhombic S₈.", "Our list of phases has no other structure of this formula, so none was compared.", "The gap in r²SCAN+rVV10 is typically 20 to 30% too narrow, by our tests."], "caution": "Some of these results are doubtful; see the notes after them.", "structure": {"cell": {"a": 6.714, "b": 13.805, "c": 6.7, "beta": 103.14}, "sites": [["Y", "8j", 0.2397, 0.3392, 0.7442], ["Te", "2a", 0, 0, 0], ["Te", "4i", 0.3674, 0, 0.6345], ["S", "4g", 0, 0.2826, 0], ["S", "4h", 0, 0.2115, 0.5]], "relaxed_in": "r²SCAN+rVV10", "before_relaxation": {"source": "a calculated one, made by putting other elements into a structure from the Materials Project or the Crystallography Open Database and relaxing it with the learned potential PET-OMat", "space_group": "C2/m", "cell": {"a": 6.748, "b": 13.893, "c": 6.736, "beta": 103.29}, "sites": [["Y", "8j", 0.2399, 0.3386, 0.7443], ["Te", "2a", 0, 0, 0], ["Te", "4i", 0.367, 0, 0.6343], ["S", "4g", 0, 0.2821, 0], ["S", "4h", 0, 0.212, 0.5]]}}, "values": {"formation_energy_eV_per_atom": -1.995, "energy_above_hull_meV_per_atom": 0, "cohesive_energy_eV_per_atom": 5.38, "band_gap_eV": 1.66, "gap_is_direct": false, "least_direct_gap_eV": 1.68, "density_g_per_cm3": 4.76, "volume_Å3_per_atom": 27.49, "magnetic_order": "none", "formation_energy_with_spin_orbit_eV_per_atom": -1.991, "band_gap_with_spin_orbit_eV": 1.59, "least_direct_gap_with_spin_orbit_eV": 1.61, "dimensions_of_bonding": 3, "is_polar": false, "nearest_neighbours_Å": {"Y–S": 2.68, "Te–Te": 2.81, "Y–Te": 3.09}, "neighbours": {"Y": "4 S at 2.68 to 2.74 Å and 3 Te (1 at 3.09, 1 at 3.30 and 1 at 3.32 Å) [distorted YS₄Te₃ pentagonal bipyramid]", "Te1": "4 Y at 3.09 Å", "Te2": "1 Te at 2.81 Å and 4 Y (2 at 3.30 and 2 at 3.32 Å)", "S1": "4 Y (2 at 2.72 and 2 at 2.73 Å)", "S2": "4 Y (2 at 2.68 and 2 at 2.74 Å)"}, "lowest_mixture_of_other_formulas": [{"formula": "Y10Te7S10", "space_group": "P-1", "share_of_atoms": 0.818, "formation_energy_eV_per_atom": -2.028, "structure_is_by_analogy": true}, {"formula": "Y2S3", "space_group": "Pnma", "share_of_atoms": 0.101, "formation_energy_eV_per_atom": -2.427, "structure_is_from": "the Materials Project"}, {"formula": "YTe3", "space_group": "Cmcm", "share_of_atoms": 0.081, "formation_energy_eV_per_atom": -1.081, "structure_is_from": "the Materials Project"}], "energy_above_that_mixture_meV_per_atom": -3}, "notes_on_the_results": {"notes": ["A learned potential took the relaxation's first steps, and DFT finished it. Its relaxation looked for no distortion of lower symmetry, except any that an order of spins or orbitals brings. A separate calculation of its harmonic phonons, in the same method, gave an imaginary mode. That may mean that the crystal would distort at 0 K. These values are for the structure as given.", "Through its 3 Te and 4 S, Y shares faces with 2 Y, edges with 6 Y, and corners with 3 Y.", "The Y₂S₃ in the mixture lies 10 meV per atom below a measured form, which is in space group P2_1/m (COD 4030479).", "The relaxed crystal is itself among the listed phases, one built by analogy with a form of Dy₄Te₃S₄.", "No moments survive from a start with parallel spins.", "The band gap is indirect, from the zone-boundary point k = (0.5, 0.5, 0) to the zone-boundary point k = (0, 0, 0.5). The least direct gap lies at the zone-boundary point k = (0, 0, 0.5). Here k is in the reciprocal axes of the conventional cell."]}, "run_times": {"relaxation_and_ground_state": ["r²SCAN+rVV10 single point, 2 runs (11 atoms): 6 s (3×3×3 k-mesh) and 17 s (36 k-points, spin-polarised) on 4 vCPUs (AMD EPYC).", "r²SCAN+rVV10 single point (11 atoms, 135 k-points): 8 s on 16 vCPUs (AMD EPYC).", "r²SCAN+rVV10 relaxation (11 atoms, 36 k-points, 6 steps): 10 s on 16 vCPUs (AMD EPYC).", "r²SCAN+rVV10 single point with band energies, 2 runs (11 atoms, 36 k-points): 8 s (bands at 81 k-points) and 9 s (bands at 36 k-points) on 16 vCPUs (AMD EPYC).", "r²SCAN+rVV10+SOC single point with band energies (11 atoms, 3×3×3 k-mesh, bands at 11 k-points): 12 s on 16 vCPUs (AMD EPYC).", "Together these used 14 vCPU-minutes."]}}